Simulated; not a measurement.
{"material": "amorphous Hf₈₃Ti₉Zr₈ oxide", "nominal_atomic_percent": {"Hf": 27.67, "O": 66.67, "Ti": 3.0, "Zr": 2.67}, "how_its_cells_were_made": "The learned potential PET-MAD-S 1.6 cooled 6 melts of about 100 atoms (starting temperature 4100 to 4400 K) at 90 to 290 K/ps, with its pressure corrected to DFT's, to 45% of their starting temperature, and then to 300 K in a few ps. VASP, in r²SCAN+rVV10 without spin, then relaxed each glass's atoms and volume at 0 K. Springs kept the hot anions from pairing. So fast a quench leaves more disorder than a real glass has, and the composition may really crystallise or unmix.", "cell": "Number 4 of 6. One cell's values scatter about the glass's.", "atoms_in_the_cell": {"Hf": 28, "O": 68, "Ti": 3, "Zr": 3}, "structure": {"method": "A learned potential's quench, last relaxed in r²SCAN+rVV10 by our DFT code.", "cubic_cell_side_angstrom": 10.772, "positions_angstrom": {"Hf": [[8.15, 4.58, 7.62], [4.43, 0.58, 6.4], [9.44, 7.97, 7.05], [5.67, 6.26, 9.57], [4.49, 3.68, 7.58], [0.64, 0.46, 7.74], [5.4, 3.23, 3.16], [4.04, 7.92, 1.18], [9.38, 2.32, 9.92], [2.57, 6.24, 7.33], [6.15, 9.83, 9.88], [6.0, 2.08, 0.22], [8.66, 2.91, 4.6], [0.8, 4.75, 1.62], [4.04, 8.66, 4.44], [0.63, 3.8, 7.82], [6.27, 8.6, 6.63], [3.42, 5.51, 4.28], [10.71, 1.16, 2.01], [8.5, 10.35, 4.64], [7.52, 0.88, 7.59], [2.48, 2.5, 10.28], [5.99, 0.11, 2.99], [10.22, 6.33, 9.83], [9.96, 9.79, 10.31], [2.93, 0.15, 2.47], [7.78, 4.81, 1.32], [1.84, 2.73, 4.88]], "O": [[4.04, 5.65, 8.49], [3.42, 3.49, 3.77], [5.37, 5.11, 3.84], [10.61, 3.34, 4.2], [7.66, 4.0, 3.18], [0.76, 2.03, 6.53], [0.38, 9.63, 6.63], [4.33, 6.29, 0.21], [5.6, 7.46, 4.97], [7.42, 6.2, 10.68], [8.53, 1.29, 5.84], [2.36, 9.04, 1.36], [6.01, 7.96, 8.58], [2.81, 0.25, 7.75], [0.45, 7.51, 3.21], [4.58, 1.54, 2.1], [1.44, 5.13, 3.51], [2.21, 9.55, 3.98], [7.38, 4.24, 5.76], [9.88, 4.28, 9.23], [10.27, 8.23, 8.9], [5.85, 10.39, 7.82], [9.44, 0.79, 0.43], [5.97, 8.31, 0.61], [7.41, 6.59, 2.55], [2.01, 1.08, 0.92], [1.14, 6.54, 0.61], [0.18, 6.86, 6.13], [4.44, 2.32, 9.81], [6.5, 10.08, 5.0], [9.55, 0.42, 8.65], [5.8, 2.02, 7.02], [3.7, 7.07, 2.98], [8.86, 6.36, 8.27], [1.14, 10.18, 9.53], [0.65, 2.18, 9.22], [9.87, 4.27, 6.45], [4.09, 5.04, 6.15], [9.33, 1.1, 3.47], [4.58, 9.46, 2.57], [2.67, 7.24, 5.38], [2.55, 8.03, 8.19], [4.1, 9.53, 10.2], [6.22, 0.19, 0.92], [9.78, 7.9, 0.61], [7.84, 3.11, 0.19], [0.02, 9.91, 1.56], [8.14, 9.61, 6.93], [5.78, 3.84, 1.32], [2.33, 4.03, 0.64], [6.28, 4.56, 8.48], [3.42, 2.32, 6.15], [1.53, 1.28, 3.48], [9.22, 5.73, 4.3], [7.71, 9.64, 2.77], [1.0, 5.73, 8.52], [7.0, 1.01, 9.55], [4.28, 9.24, 6.34], [8.01, 9.28, 10.28], [1.63, 4.58, 6.04], [7.71, 7.1, 6.22], [9.6, 8.78, 4.87], [9.7, 5.3, 0.95], [4.23, 0.29, 4.37], [6.69, 1.81, 3.83], [2.61, 3.51, 8.39], [8.39, 2.66, 8.14], [10.66, 2.94, 1.12]], "Ti": [[10.74, 5.25, 4.96], [0.73, 8.12, 1.6], [2.78, 9.58, 8.96]], "Zr": [[7.81, 8.13, 1.35], [0.87, 8.47, 4.97], [7.13, 5.97, 4.52]]}}, "density": {"method": "The volume that VASP's r²SCAN+rVV10 gave after the learned potential's quench.", "known_error": "It was 4% from the measured density (root mean square) in 45 oxide glasses and dense films.", "g_per_cm3": 8.64}, "thermal_conductivity": {"method": "Calculated by the harmonic theory of Allen and Feldman, in r²SCAN+rVV10 without spin, by our plane-wave PAW DFT code. That relaxed the cell's atoms again at its volume, to 0.003 eV/Å, and found its force constants by perturbation theory, at 500 eV and Γ. They were interpolated to 4×4×4 wavevectors, with the long-ranged forces of the Born charges. A mode's diffusivity sums its couplings to the others by the heat flux, and we gave that sum's delta function a Gaussian's standard deviation of 1.1 meV, which is four spacings of the lower half of the modes. The modes have Bose–Einstein statistics, and the structure is frozen at every temperature. Anharmonicity, the long free paths of sound waves, any electrons' heat and a film's interfaces are left out.", "known_error": "It usually reads low, and it failed its check on films. For about 55 bulk oxide glasses at room temperature, it gave a median 0.8 of the measured value, and 0.65 to 1.1 for eight in ten. About a quarter of those were measured as diffusivities, which we multiplied by our own heat capacities. For 19 oxide and nitride films the median was 0.8 too, but that range was 0.5 to 1.6, and it predicted the changes between one laboratory's films no better than assuming none. In–Zn and In–Ga–Zn oxides read 0.45 to 0.75, and no oxide of Hf or Zr could be checked. Other temperatures are nearly unchecked, and the cold values can be much lower still, as Si₃N₄'s was at 100 K.", "cautions": ["Some of these results are doubtful; see the notes after them."], "at_300_k_w_per_m_k": 0.872, "along_x_y_and_z_at_300_k_w_per_m_k": [0.854, 0.943, 0.82], "by_temperature_w_per_m_k": {"100 K": 0.422, "150 K": 0.586, "200 K": 0.712, "250 K": 0.805, "300 K": 0.872, "400 K": 0.958, "500 K": 1.01, "600 K": 1.04}, "notes_on_the_results": {"cautions": ["In this cell, the Bragg reflections are near or over our limit for a glass, so there may be some crystalline order."]}}, "dielectric_response": {"method": "Perturbation theory in r²SCAN+rVV10 by our DFT code, on a shifted 2×2×2 mesh, with the ions' part from the harmonic modes at Γ. One soft mode can dominate that part in a cell.", "known_error": "These weren't themselves checked against measurements. In 356 oxide cells both constants were a median 2% above those of a method in VASP, whose static constant erred by about 25% against measured oxides. That one was 1.6 to 1.8 times too high for five of nine films with much La or Zr, and only 0.4 to 0.6 of the four highest measured constants, those of Nb₂O₅, SrTa₂O₆, LaLuO₃ and a bismuth borate.", "electronic_dielectric_constant": 4.49, "static_dielectric_constant": 21.0, "mean_born_charges_e": {"Hf": 5.03, "O": -2.51, "Ti": 4.52, "Zr": 5.35}}, "notes_on_the_results": {"remarks": ["3 of the 6 melts showed Bragg peaks at first, and ended amorphous only when cooled again, faster."]}, "run_times": ["r²SCAN+rVV10 relaxation, perturbation theory with a field and Allen–Feldman sums in our DFT code (102 atoms): 1,016 s on 16 vCPUs (AMD EPYC)."]}